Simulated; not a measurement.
{"formula": "Ba2MgGe2O7", "space_group": "P-42_1m", "property": "spin–orbit splittings at the band edges", "method": {"name": "r²SCAN with spin–orbit coupling", "program": "dft", "known_error": "In our tests on 11 semiconductors with no atom heavier than tellurium, r²SCAN's split-off energies were typically 5% under the measured ones (in Carrier and Wei, arXiv:cond-mat/0403409), while its gaps are usually too narrow, and its spin splittings have had only one test against measurement (Sakano et al., arXiv:1205.3005)."}, "notes": ["The bands, and so the gap, were made self-consistent with spin–orbit coupling, with no atom moved.", "Coordinates of k are in the reciprocal axes of the conventional cell.", "The remaining notes are on the crystal's structure and ground state.", "The gap in r²SCAN is typically 20 to 30% too narrow, by our tests."], "structure": {"cell": {"a": 8.387, "c": 5.562}, "sites": [["Ba", "4e", 0.1651, 0.6651, 0.491], ["Mg", "2a", 0, 0, 0], ["Ge", "4e", 0.3589, 0.8589, 0.0421], ["O", "2c", 0, 0.5, 0.8393], ["O", "4e", 0.3612, 0.8612, 0.7315], ["O", "8f", 0.0793, 0.1829, 0.8142]], "relaxed_in": "r²SCAN", "starting_structure": "a calculated one from the Materials Project"}, "values": {"r²SCAN_gap_without_the_coupling_eV": 4.41, "r²SCAN_gap_with_the_coupling_eV": 4.4, "valence_top_at": "near k = (0.25, 0.25, 0.5)", "conduction_bottom_at": "Γ", "valence_spin_splitting_meV": 11, "conduction_spin_splitting_meV": 0, "conduction_spin_splitting_coefficient_α_eV_Å": "under 0.05"}, "ground_state": {"method": "r²SCAN", "program": "dft", "energy_above_hull_meV_per_atom": 0, "magnetic_order": "none"}, "notes_on_the_results": {"notes": ["Without the coupling, neither edge is a threefold level that lies clear of the other bands, so no split-off energy is given.", "Spins at the valence edge: the band's two branches lie 11 meV apart. The edge is a valley away from the k-points at which time reversal makes them meet, so it has no Rashba coefficient.", "Spins at the conduction edge: the band's two branches lie within 1 meV of each other. Near Γ they have no splitting that is linear in k, or one with a coefficient under 0.05 eV Å."]}, "run_times": {"this_property": ["r²SCAN+SOC single point with band energies (24 atoms, 24 k-points, with a search for the band edges): 10 min on 16 vCPUs (AMD EPYC)."]}}